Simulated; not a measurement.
{"material": "rutile TiO₂ with 1 Ba for Ti and 2 Ta for Ti in 8 formula units, in the lowest arrangement found, stress-free", "wanted": "its energy against competing phases", "series": ["rutile TiO₂ with 1 Ba for Ti in 8 formula units, made neutral, in the lowest arrangement found, stress-free: what makes it neutral changes", "rutile TiO₂ with 1 M for Ti and 2 Ta for Ti in 8 formula units, in the lowest arrangement found, stress-free: M changes", "rutile TiO₂ with 1 Ba for Ti and 2 M for Ti in 8 formula units, in the lowest arrangement found, stress-free: M changes", "rutile TiO₂ with n times 1 Ba for Ti and 2 Ta for Ti, in the lowest arrangement found, stress-free: the share changes"], "method": "Plane-wave PAW DFT in VASP 6.6.1 (a patched build, r10 and r13), at 0 K and without spin, in a neutral periodic cell, Ti₅BaTa₂O₁₆. It has a cutoff of 600 eV, mostly the GW potentials, a correction for Pulay stress, and 16 k-points, moved a quarter of a step off Γ. The learned potential PET-MAD relaxed all 12 distinct arrangements of the added and missing atoms. It then searched for distortions from 202 shaken starts, and PBEsol relaxed its lowest 5 minima and went on from the lowest. The arrangements had two searches, of which the second and longer favoured symmetric ones, and replaced the first only if PBEsol put it 3 meV per formula unit lower. As the cell repeats, its added Ta and Ba atoms form endless rows of sites under 4.7 Å apart, with the arrangement that is lowest in r²SCAN+rVV10 and the LDA. As the cell repeats, its added Ta and Ba atoms form an endless network of sites under 4.7 Å apart, with the arrangement that is lowest in PBEsol. Each functional relaxed the atoms and the lattice itself, and went on downhill wherever a vibration at Γ was unstable, alone or with a strain, whose stiffness was taken from the learned potential. So only distortions with this cell's period were tried. PBEsol had put another form of the rutile cell, with 2.1% less volume, within 6 meV per formula unit of its own, so r²SCAN+rVV10 and the LDA then relaxed it too. Since the functionals then had different forms of the rutile cell, PBEsol relaxed another functional's form too. That gave no minimum of this phase over 0.5 meV per formula unit below the one that each functional already had, which may be such a form itself. Each functional's values are for the lowest minimum of this phase that it reached, to within 0.5 meV per formula unit, and any force constants that it takes from PBEsol are for PBEsol's own relaxation of that form or of its start. Each other phase has its own search and relaxations, in a cell and on a k-mesh of its own. The α-PbO₂-type cell had no test of its vibrations in DFT. HSE06's energies are for the r²SCAN+rVV10 structures, as PBEsol's on a fine k-mesh plus the hybrid's change from it on a coarse one. For the rutile cell it has the lower of two: on the form that r²SCAN+rVV10 kept, and on that functional's relaxation of the one that PBEsol had chosen.", "definitions": "A formula unit is that of the undoped host, TiO₂, with its share of any added or missing atoms. Energies have no zero-point or thermal part, and no surfaces. A cell's framework is the bonds of the cations on Ti's sites, up to 1.3 times each one's mean length. The cell counts as its phase while it keeps most of the ideal framework's bonds, gains few others, and keeps roughly its shape, so it may be tilted, distorted, or rebuilt around a dopant. Coordinations are Hoppe's effective ones.", "known_errors": ["Against measurements, where the first method is judged by marks that were set beforehand.", "The enthalpy from undoped rutile to anatase, brookite and α-PbO₂-type TiO₂, in r²SCAN+rVV10, PBEsol, the LDA and HSE06: 3 changes are off by 169%, 287%, 240% and 305% of their mean size (mark 50%); the sign is right in 0, 0, 0 and 0 of 3 (mark 100%). That misses.", "Every method here puts undoped anatase, brookite and α-PbO₂-type TiO₂ below rutile, though all three are measured to lie above it.", "In four cases, finer k-meshes moved these energies by up to 1.5 meV per formula unit (6% of that difference), and HSE06's by up to 4 meV (1% of that one).", "A doped cell is one arrangement, and not an average over them. So the arrangement, and the cell's shape, can decide the sign of a change, and of a trend with the share.", "The learned potential slightly favours polar forms. Of the first 135 cells that were searched again from another seed, two ended lower, by 1 and 4 meV per formula unit. "], "doubts": ["Some of these results are doubtful; see the notes after them."], "the anatase phase's energy over the rutile one's, in meV per formula unit": {"r²SCAN+rVV10": -135.9, "PBEsol": -121.1, "LDA": -144.8, "HSE06": -143.2, "methods_agree_on_the_sign": "yes"}, "the α-PbO₂-type phase's energy over the rutile one's, in meV per formula unit": {"r²SCAN+rVV10": -123.1, "PBEsol": -78.8, "LDA": -128.5, "HSE06": -48.8, "methods_agree_on_the_sign": "yes"}, "changes": {"from": "rutile TiO₂, stress-free", "the anatase phase's energy over the rutile one's, in meV per formula unit": {"r²SCAN+rVV10": -131.6, "PBEsol": -58.3, "LDA": -110.2, "HSE06": -51.9, "methods_agree_on_the_sign": "yes"}, "the α-PbO₂-type phase's energy over the rutile one's, in meV per formula unit": {"r²SCAN+rVV10": -96.5, "PBEsol": -56.4, "LDA": -100.0, "HSE06": -42.6, "methods_agree_on_the_sign": "yes"}}, "each_phase_in_r²SCAN+rVV10": {"rutile": {"space_group": "Cm", "a_b_c_A": [5.162, 5.162, 3.05], "volume_per_formula_unit_A3": 39.6, "mean_bond_A_and_coordination": {"Ti": [1.899, 4.8], "Ta": [1.958, 5.3], "Ba": [2.551, 5.5]}, "framework's_bonds": {"ideal": 48, "lost": 4, "new": 3}, "largest_shift_from_an_ideal_site_A": 0.78, "HSE06_gap_eV": 4.4}, "anatase": {"space_group": "P2", "a_b_c_A": [3.828, 3.828, 10.913], "volume_per_formula_unit_A3": 39.97, "mean_bond_A_and_coordination": {"Ti": [1.914, 5.2], "Ta": [1.973, 5.9], "Ba": [2.598, 6.0]}, "framework's_bonds": {"ideal": 48, "lost": 2, "new": 0}, "largest_shift_from_an_ideal_site_A": 0.93, "HSE06_gap_eV": 3.43}, "α-PbO₂-type": {"space_group": "P1", "a_b_c_A": [5.28, 5.602, 5.036], "volume_per_formula_unit_A3": 36.64, "mean_bond_A_and_coordination": {"Ti": [1.891, 4.6], "Ta": [1.986, 5.7], "Ba": [2.65, 7.8]}, "framework's_bonds": {"ideal": 48, "lost": 4, "new": 4}, "largest_shift_from_an_ideal_site_A": 0.97, "HSE06_gap_eV": 4.53}}, "notes_on_the_results": {"doubts": ["The rutile cell ends in another form in PBEsol than in r²SCAN+rVV10 and the LDA, so their values are for different structures, in which some distances differ by about 1.0 Å or more, even at one volume.", "From some starts the learned potential relaxed the rutile cell into another structure, which it put about 47 meV per formula unit lower, so that cell is probably only metastable.", "The rutile cell is partly rebuilt, since in r²SCAN+rVV10 and the LDA its framework has 3 bonds that the ideal phase lacks.", "The rutile cell is partly rebuilt, since in PBEsol its framework has 2 bonds that the ideal phase lacks.", "The functionals end in different forms of the rutile cell, whose framework's bonds number 47 in r²SCAN+rVV10, 45 in PBEsol and 48 in the LDA.", "The α-PbO₂-type cell is partly rebuilt, since its framework has 4 bonds that the ideal phase lacks.", "HSE06's energy for the rutile cell isn't for the form that r²SCAN+rVV10 kept, but for another of that functional's relaxed forms, which HSE06 puts 8 meV per formula unit lower."]}, "run_times": ["a search with the learned potential PET-MAD, 3 runs (24 atoms): 96 to 179 s each on 16 vCPUs (AMD EPYC, Intel Xeon).", "a search with the learned potential PET-MAD, 3 runs (24 atoms): 220 to 234 s each on 32 vCPUs (AMD EPYC).", "PBEsol relaxation in VASP, 15 runs (24 atoms): 132 to 1,223 s each on 16 vCPUs (AMD EPYC, Intel Xeon).", "PBEsol forces on displaced atoms in VASP, 19 runs (24 atoms): 786 to 1,870 s each on 16 vCPUs (AMD EPYC, Intel Xeon).", "r²SCAN+rVV10 relaxation in VASP, 7 runs (24 atoms): 406 to 2,020 s each on 16 vCPUs (AMD EPYC, Intel Xeon).", "PBEsol permittivity and Born charges by perturbation theory in VASP, 4 runs (24 atoms): 959 to 1,263 s each on 16 vCPUs (AMD EPYC, Intel Xeon).", "r²SCAN+rVV10 forces on displaced atoms in VASP, 16 runs (24 atoms): 840 to 1,773 s each on 16 vCPUs (AMD EPYC, Intel Xeon).", "LDA relaxation in VASP, 5 runs (24 atoms): 192 to 891 s each on 16 vCPUs (AMD EPYC, Intel Xeon).", "LDA forces on displaced atoms in VASP, 7 runs (24 atoms): 113 to 3,452 s each on 16 vCPUs (AMD EPYC, Intel Xeon).", "r²SCAN+rVV10 relaxation under constant forces in VASP, 2 runs (24 atoms): 1,475 to 1,681 s each on 16 vCPUs (AMD EPYC).", "r²SCAN+rVV10 levels on a fine mesh in VASP (24 atoms): 1,014 s on 16 vCPUs (Intel Xeon).", "PBEsol relaxation under constant forces in VASP, 2 runs (24 atoms): 442 to 693 s each on 16 vCPUs (AMD EPYC).", "PBEsol levels on a fine mesh in VASP, 5 runs (24 atoms): 275 to 603 s each on 16 vCPUs (AMD EPYC, Intel Xeon).", "LDA permittivity and Born charges by perturbation theory in VASP (24 atoms): 1,381 s on 16 vCPUs (AMD EPYC).", "LDA relaxation under constant forces in VASP, 2 runs (24 atoms): 527 to 537 s each on 16 vCPUs (AMD EPYC).", "LDA levels on a fine mesh in VASP (24 atoms): 433 s on 16 vCPUs (AMD EPYC).", "HSE06 single point in VASP, 4 runs (24 atoms): 1,042 to 1,867 s each on 32 vCPUs (AMD EPYC, Intel Xeon).", "dielectric-dependent hybrid single point in VASP (24 atoms): 1,315 s on 32 vCPUs (AMD EPYC).", "a relaxation with the learned potential PET-MAD (24 atoms): 50 s on 8 vCPUs (AMD EPYC)."]}